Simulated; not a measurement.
{"material": "ZnO with Ti on 4.17% of the cation sites and compensating vacancies on 4.17% of the cation sites, stress-free", "series": ["ZnO with 2 X on cation sites and 2 cation vacancies, in a cell of 48 formula units, stress-free: the element X changes", "ZnO with n Ti on cation sites and n cation vacancies, in a cell of 48 formula units, stress-free: the number n changes"], "method": "Plane-wave PAW DFT in our DFT code, with static nuclei, in a neutral periodic cell of 48 formula units, Zn44Ti2O48. Structures were searched with the learned potential PET-MAD, which also proposed the steps, and relaxed on r²SCAN+rVV10's forces at the k-point (¼, ¼, ¼). Values in r²SCAN, PBEsol and LDA are each relaxed again in that functional, on its own lattice, and HSE06's are single points on the r²SCAN+rVV10 structures. Energies, gaps and charges are taken on four k-points that include Γ, after a search for lower electronic states, which also tries spin in the main method, and in the others if the gap is narrow. A gap is between the last filled and the first empty level there, a defect's included. The smooth cutoff is centred at 570 eV, or 510 eV in HSE06. The cell's size and c/a are free, and it keeps its hexagonal or cubic shape. The cations are in one fixed quasi-random arrangement. Coordinations are Hoppe's effective ones, with their weighted bond lengths. PET-MAD tried each compensating vacancy or guest anion on each site in turn, separately in each stress-free phase. The layered structure is the wurtzite's own cell, relaxed with each column's mean buckling held at zero, so it needn't be a minimum. Rock salt and zinc blende have a quasi-random arrangement of their own. Two cells' levels are lined up by the mean electrostatic potential at their O atoms. There is no vibrational, surface or interface energy.", "known_errors": ["The checks against measurements give mean differences, for r²SCAN+rVV10 unless another method is named. Our marks were set beforehand. A value's is in brackets, and changes between compositions or stresses have to be within 50% of their size, with 80% going the right way.", "The lattice constant a, against AlScN and GaScN films: 0.8% off on 13 values (mark 1%); the changes are 31% off; 9 of 9 go the right way. This met our marks.", "The ratio c/a, against AlScN, AlBN, GaScN and ZnMgO films: 0.9% off on 20 values (mark 1.5%); the changes are 33% off; 12 of 12 go the right way. This met our marks.", "The HSE06 gap, against AlScN, AlBN, AlYN and ZnMgO films: 12% off on 13 values (mark 10%); the changes are 39% off; 7 of 8 go the right way. This missed our marks.", "The dopant's share past which rock salt is lower than wurtzite, against where it first appears in films: 33% off on 4 values (mark 25%). This missed our marks. It's 49% against 35 to 40% in AlScN, 37% against 58% in ZnMgO, and 19% against 30% in AlCrN.", "Other dopants weren't checked, nor the effects of vacancies or strain.", "VASP's r²SCAN+rVV10 differs by 1% on 7 energies (of 339 meV per formula unit on average).", "In undoped crystals, on 33 energies (of 350 meV per formula unit on average), the differences from the RPA are 3% for r²SCAN+rVV10, 5% for r²SCAN, 9% for PBEsol, 6% for LDA and 4% for HSE06.", "A doped cell's stress-free phases are searched twice, the second time harder. So a lower form may remain.", "Another quasi-random arrangement of the dopants changed 36 energies between phases by 5% on average, and 27 meV per formula unit at most."], "energy_over_the_wurtzite_phase_meV_per_formula_unit": {"layered hexagonal (held flat)": {"r²SCAN+rVV10": 68.2, "r²SCAN": 79.6, "PBEsol": 83.4, "LDA": 81.6, "HSE06": 91.3, "methods_agree_on_the_sign": "yes"}, "rock salt": {"r²SCAN+rVV10": 90.8, "r²SCAN": 144.5, "PBEsol": 162.5, "LDA": 146.3, "HSE06": 201.7, "methods_agree_on_the_sign": "yes"}, "zinc blende": {"r²SCAN+rVV10": 19.7, "r²SCAN": 20.0, "PBEsol": 15.5, "LDA": 15.0, "HSE06": 24.8, "methods_agree_on_the_sign": "yes"}}, "lowest_of_these": {"r²SCAN+rVV10": "wurtzite", "r²SCAN": "wurtzite", "PBEsol": "wurtzite", "LDA": "wurtzite", "HSE06": "wurtzite"}, "changes": {"from": "ZnO, stress-free", "the layered hexagonal (held flat) phase's energy over the wurtzite phase's, in meV per formula unit": {"r²SCAN+rVV10": -39.4, "r²SCAN": -39.2, "PBEsol": -38.3, "LDA": -42.8, "HSE06": -39.9, "methods_agree_on_the_sign": "yes"}, "the rock salt phase's energy over the wurtzite phase's, in meV per formula unit": {"r²SCAN+rVV10": -60.9, "r²SCAN": -61.4, "PBEsol": -61.7, "LDA": -70.4, "HSE06": -61.7, "methods_agree_on_the_sign": "yes"}, "the zinc blende phase's energy over the wurtzite phase's, in meV per formula unit": {"r²SCAN+rVV10": 2.3, "r²SCAN": 2.0, "PBEsol": 1.5, "LDA": 1.8, "HSE06": 1.9, "methods_agree_on_the_sign": "too close to tell"}, "the wurtzite phase's gap, in eV": {"r²SCAN+rVV10": 0.03, "r²SCAN": 0.0, "PBEsol": 0.03, "LDA": 0.03, "HSE06": -0.04, "methods_agree_on_the_sign": "too close to tell"}, "the wurtzite phase's last filled and first empty levels, in eV": {"HSE06": [0.27, 0.23]}}, "phases": {"wurtzite": {"search": "PET-MAD relaxed 171 starts, of which 164 kept this phase, and r²SCAN+rVV10 refined 18.", "r²SCAN+rVV10": {"a_A": 3.232, "c_A": 5.184, "c_over_a": 1.604, "mean_u": 0.382, "least_and_most_buckling_of_a_column_A": [0.45, 0.7], "volume_per_cation_site_A3": 23.44, "by_element": {"Zn": {"coordination": 4.0, "bond_A": 1.964, "bader_charge_e": 1.29}, "Ti": {"coordination": 3.8, "bond_A": 1.824, "bader_charge_e": 2.21}, "O": {"coordination": 3.8, "bond_A": 1.954, "bader_charge_e": -1.28}}}, "r²SCAN": {"a_A": 3.243, "c_A": 5.204}, "PBEsol": {"a_A": 3.235, "c_A": 5.206}, "LDA": {"a_A": 3.194, "c_A": 5.143}, "gap_eV": {"r²SCAN+rVV10": 1.24, "r²SCAN": 1.26, "PBEsol": 0.75, "LDA": 0.84, "HSE06": 2.53}, "lowest_sites_found": [{"what": "cation vacancy", "bonded_sites": ["O", "O", "O", "O"], "nearest_dopant_A": 3.2, "nearest_vacancy_A": 3.2}, {"what": "cation vacancy", "bonded_sites": ["O", "O", "O", "O"], "nearest_dopant_A": 3.2, "nearest_vacancy_A": 3.2}]}, "layered hexagonal (held flat)": {"r²SCAN+rVV10": {"a_A": 3.411, "c_A": 4.441, "c_over_a": 1.302, "mean_u": 0.5, "least_and_most_buckling_of_a_column_A": [0.0, 0.0], "volume_per_cation_site_A3": 22.38, "by_element": {"Zn": {"coordination": 4.4, "bond_A": 2.017, "bader_charge_e": 1.31}, "Ti": {"coordination": 4.2, "bond_A": 1.875, "bader_charge_e": 2.26}, "O": {"coordination": 4.2, "bond_A": 2.008, "bader_charge_e": -1.3}}}, "r²SCAN": {"a_A": 3.418, "c_A": 4.468}, "PBEsol": {"a_A": 3.41, "c_A": 4.48}, "LDA": {"a_A": 3.37, "c_A": 4.417}, "gap_eV": {"r²SCAN+rVV10": 1.57, "r²SCAN": 1.63, "PBEsol": 1.11, "LDA": 1.21, "HSE06": 2.85}, "last_filled_and_first_empty_levels'_shifts_from_the_wurtzite_phase_eV": {"HSE06": [-0.27, 0.05]}}, "rock salt": {"search": "PET-MAD relaxed 171 starts, of which 171 kept this phase, and r²SCAN+rVV10 refined 18.", "r²SCAN+rVV10": {"a_A": 4.247, "volume_per_cation_site_A3": 19.15, "by_element": {"Ti": {"coordination": 5.0, "bond_A": 1.942, "bader_charge_e": 2.3}, "Zn": {"coordination": 5.9, "bond_A": 2.121, "bader_charge_e": 1.34}, "O": {"coordination": 5.6, "bond_A": 2.11, "bader_charge_e": -1.32}}}, "r²SCAN": {"a_A": 4.26}, "PBEsol": {"a_A": 4.257}, "LDA": {"a_A": 4.205}, "gap_eV": {"r²SCAN+rVV10": 1.75, "r²SCAN": 1.74, "PBEsol": 1.08, "LDA": 1.3, "HSE06": 2.94}, "last_filled_and_first_empty_levels'_shifts_from_the_wurtzite_phase_eV": {"HSE06": [-0.1, 0.31]}, "lowest_sites_found": [{"what": "cation vacancy", "bonded_sites": ["O", "O", "O", "O", "O", "O"], "nearest_dopant_A": 3.0, "nearest_vacancy_A": 3.0}, {"what": "cation vacancy", "bonded_sites": ["O", "O", "O", "O", "O", "O"], "nearest_dopant_A": 3.0, "nearest_vacancy_A": 3.0}]}, "zinc blende": {"search": "PET-MAD relaxed 171 starts, of which 171 kept this phase, and r²SCAN+rVV10 refined 13.", "r²SCAN+rVV10": {"a_A": 4.543, "volume_per_cation_site_A3": 23.44, "by_element": {"Ti": {"coordination": 3.8, "bond_A": 1.821, "bader_charge_e": 2.2}, "Zn": {"coordination": 4.0, "bond_A": 1.963, "bader_charge_e": 1.28}, "O": {"coordination": 3.8, "bond_A": 1.953, "bader_charge_e": -1.27}}}, "r²SCAN": {"a_A": 4.559}, "PBEsol": {"a_A": 4.552}, "LDA": {"a_A": 4.495}, "gap_eV": {"r²SCAN+rVV10": 1.09, "r²SCAN": 1.12, "PBEsol": 0.64, "LDA": 0.73, "HSE06": 2.32}, "last_filled_and_first_empty_levels'_shifts_from_the_wurtzite_phase_eV": {"HSE06": [0.08, -0.13]}, "lowest_sites_found": [{"what": "cation vacancy", "bonded_sites": ["O", "O", "O", "O"], "nearest_dopant_A": 3.2, "nearest_vacancy_A": 3.2}, {"what": "cation vacancy", "bonded_sites": ["O", "O", "O", "O"], "nearest_dopant_A": 3.2, "nearest_vacancy_A": 3.2}]}}, "r²SCAN+rVV10_structure_of_the_wurtzite_phase": {"cell_A": [[9.695, 0.0, 0.0], [0.0, 11.195, 0.0], [0.0, 0.0, 10.367]], "fractional_positions": {"Zn": "0.0007 0.9989 0.0026; 0.1673 0.2489 0.0032; 0.0000 0.1649 0.2482; 0.1678 0.4199 0.2517; 0.9952 0.9991 0.5008; 0.1615 0.2519 0.5019; 0.9992 0.1655 0.7530; 0.1662 0.4159 0.7512; 0.0009 0.4993 0.0008; 0.1683 0.7506 0.9982; 0.0051 0.6671 0.2534; 0.1698 0.9157 0.2457; 0.0010 0.5019 0.5004; 0.1693 0.7450 0.5023; 0.9995 0.6662 0.7505; 0.1647 0.9157 0.7539; 0.3386 0.9981 0.0120; 0.5008 0.2486 0.0006; 0.3353 0.1678 0.2450; 0.4951 0.4181 0.2503; 0.5046 0.2519 0.5009; 0.3333 0.1696 0.7546; 0.4991 0.4169 0.7505; 0.3323 0.5011 0.9997; 0.4983 0.7526 0.9883; 0.3356 0.6714 0.2548; 0.3340 0.5040 0.5007; 0.3348 0.6669 0.7443; 0.5040 0.9145 0.7438; 0.6628 0.9990 0.0053; 0.8323 0.2475 0.0019; 0.6646 0.1625 0.2495; 0.8385 0.4140 0.2538; 0.6659 0.9988 0.4943; 0.8343 0.2498 0.5003; 0.6674 0.1662 0.7500; 0.8343 0.4160 0.7505; 0.6671 0.4980 0.9941; 0.8350 0.7519 0.9927; 0.8285 0.9208 0.2495; 0.6644 0.5002 0.5020; 0.8281 0.7493 0.5032; 0.6627 0.6672 0.7486; 0.8313 0.9172 0.7496", "Ti": "0.3337 0.0003 0.4959; 0.6665 0.6665 0.2453", "O": "0.9996 0.9970 0.1930; 0.1656 0.2532 0.1937; 0.0001 0.1642 0.4399; 0.1656 0.4148 0.4418; 0.0004 0.9994 0.6900; 0.1660 0.2482 0.6912; 0.0005 0.1658 0.9427; 0.1662 0.4150 0.9412; 0.9991 0.5024 0.1914; 0.1658 0.7503 0.1887; 0.9960 0.6692 0.4417; 0.1716 0.9188 0.4442; 0.0001 0.4999 0.6909; 0.1643 0.7514 0.6916; 0.0005 0.6662 0.9413; 0.1691 0.9184 0.9408; 0.3231 0.0069 0.1947; 0.5013 0.2540 0.1917; 0.3327 0.1626 0.4453; 0.4999 0.4163 0.4398; 0.3301 0.0029 0.6784; 0.4992 0.2495 0.6902; 0.3336 0.1656 0.9416; 0.5000 0.4160 0.9414; 0.3329 0.5014 0.1891; 0.5103 0.7263 0.1810; 0.3196 0.6604 0.4354; 0.4866 0.9358 0.4567; 0.3322 0.4974 0.6912; 0.4995 0.7499 0.7093; 0.3310 0.6656 0.9393; 0.4987 0.9199 0.9359; 0.6756 0.0047 0.1873; 0.8335 0.2518 0.1919; 0.6679 0.1681 0.4407; 0.8333 0.4172 0.4426; 0.6682 0.0019 0.6866; 0.8347 0.2498 0.6906; 0.6664 0.1670 0.9390; 0.8343 0.4152 0.9416; 0.6699 0.5058 0.1922; 0.8266 0.7455 0.1901; 0.6794 0.6579 0.4180; 0.8325 0.9139 0.4401; 0.6673 0.4991 0.6903; 0.8322 0.7491 0.6910; 0.6699 0.6649 0.9435; 0.8339 0.9175 0.9393"}}, "run_times": ["one phase's search with PET-MAD, and its r²SCAN+rVV10 relaxations in our DFT code, 6 runs (94 atoms): 421 to 2,613 s each on 8 vCPUs (AMD EPYC 9755, Intel Xeon).", "one route's r²SCAN+rVV10 relaxations and elastic bands in our DFT code, with starts and steps from PET-MAD (94 atoms): 726 s on 8 vCPUs (AMD EPYC 9755).", "r²SCAN+rVV10 single points in our DFT code, with a search for lower electronic states and Bader charges (94 atoms): 794 s on 8 vCPUs (AMD EPYC 9755).", "the phases, bands and saddle relaxed again in r²SCAN, in our DFT code, with steps from PET-MAD (94 atoms): 717 s on 8 vCPUs (Intel Xeon 6975P-C).", "r²SCAN single points in our DFT code, with a search for lower electronic states (94 atoms): 406 s on 8 vCPUs (AMD EPYC 9755).", "the phases, bands and saddle relaxed again in PBEsol, in our DFT code, with steps from PET-MAD (94 atoms): 376 s on 8 vCPUs (AMD EPYC 9755).", "PBEsol single points in our DFT code, with a search for lower electronic states (94 atoms): 218 s on 8 vCPUs (AMD EPYC 9755).", "the phases, bands and saddle relaxed again in LDA, in our DFT code, with steps from PET-MAD (94 atoms): 429 s on 8 vCPUs (AMD EPYC 9755).", "LDA single points in our DFT code, with a search for lower electronic states (94 atoms): 93 s on 8 vCPUs (AMD EPYC 9755).", "HSE06 single points in our DFT code, with a search for lower electronic states (94 atoms): 44 s on one H100."]}